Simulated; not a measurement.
{"formula": "TbVO4", "space_group": "I4_1/amd", "property": "Seebeck coefficient against doping and temperature", "of": {"carriers": "electrons"}, "method": {"name": "Boltzmann equation at a constant relaxation time, on r²SCAN's bands with spin–orbit coupling", "program": "VASP 6.6.1 and BoltzTraP2 26.3.1", "known_error": "In our only tests with gaps over 1 eV in r²SCAN, on three oxides and TiCoSb, whose gaps reach 2.2 eV, it fell short of all 14 measured coefficients, typically by a third."}, "notes": ["The bands are VASP's, with its own PAW files, since our DFT code can't give spin–orbit coupling with the PAW files that we made to hold 4f in the core. So their gap without the coupling can differ from the ground state's.", "BoltzTraP2 interpolated the bands from 112 k-points that symmetry leaves distinct, and misses further points near the edges by about 1 meV.", "Each mass is that of one parabolic band with as many electrons and the same conductivity or Seebeck coefficient.", "The values without an axis are for grains of all orientations side by side.", "While one sign of carrier conducts, the coefficient depends on how the relaxation time changes with energy, and not on its length. The second set of values has scattering in proportion to the density of states, which in doped crystals missed measurements by more, nearly always falling short, and sometimes had the wrong sign.", "The highest power factor is sought among the dopings of 10¹⁷ to 10²¹ per cm³ that give the coefficient the carriers' own sign, and leave the Fermi level within 0.5 eV of the gap.", "Doping only moves the Fermi level in the static crystal's bands, which is crude at 10²¹ per cm³. Phonon drag and polarons are left out, and whether the crystal can be so doped or so heated isn't calculated.", "The remaining notes are on the crystal's structure and ground state.", "Tb is calculated as trivalent, with its 4f electrons held in the core, so their moment and levels are left out. Its PAW file is pslibrary's, regenerated with an added f projector that was set by agreement with VASP.", "Tb's filled 4f level can really lie above the anions' bands, and narrow the gap greatly.", "The gap in r²SCAN is usually too narrow, unless a real 4f level lies inside it."], "structure": {"origin_choice": 2, "cell": {"a": 7.157, "c": 6.291}, "sites": [["Tb", "4a", 0, 0.75, 0.125], ["V", "4b", 0, 0.25, 0.375], ["O", "16h", 0, 0.0667, 0.2015]], "relaxed_in": "r²SCAN", "starting_structure": "a measured one from the Crystallography Open Database"}, "values": {"net_doping_per_cm3": [1e+18, 1e+19, 1e+20, 1e+21], "seebeck_coefficient_microvolt_per_K": {"300 K": [-514, -318, -139, -37], "600 K": [-606, -408, -217, -73], "900 K": [-660, -462, -268, -103]}, "seebeck_coefficient_with_scattering_by_density_of_states_microvolt_per_K": {"300 K": [-462, -268, -100, -15], "600 K": [-552, -355, -167, -33], "900 K": [-603, -405, -212, -52]}, "seebeck_coefficient_by_axis_microvolt_per_K": {"a": {"300 K": [-514, -318, -140, -38], "600 K": [-606, -409, -218, -74], "900 K": [-661, -463, -269, -104]}, "c": {"300 K": [-514, -318, -138, -36], "600 K": [-604, -407, -216, -70], "900 K": [-658, -460, -266, -101]}}, "conductivity_over_relaxation_time_1e18_per_ohm_m_s": {"300 K": [0.023, 0.23, 2.3, 19], "600 K": [0.022, 0.22, 2.1, 18], "900 K": [0.02, 0.2, 2.0, 17]}, "conductivity_over_relaxation_time_by_axis_1e18_per_ohm_m_s": {"a": {"300 K": [0.021, 0.21, 2.0, 17], "600 K": [0.02, 0.2, 1.9, 16], "900 K": [0.018, 0.18, 1.8, 15]}, "c": {"300 K": [0.028, 0.28, 2.8, 22], "600 K": [0.027, 0.26, 2.6, 21], "900 K": [0.024, 0.24, 2.4, 20]}}, "fermi_level_above_the_conduction_band_bottom_eV": {"300 K": [-0.09, -0.03, 0.06, 0.27], "600 K": [-0.24, -0.12, 0.02, 0.26], "900 K": [-0.4, -0.23, -0.04, 0.24]}, "conductivity_mass_in_electron_masses": {"300 K": [1.2, 1.2, 1.2, 1.5], "600 K": [1.3, 1.3, 1.3, 1.6], "900 K": [1.4, 1.4, 1.4, 1.7]}, "seebeck_mass_in_electron_masses": {"300 K": [1.2, 1.2, 1.2, 1.2], "600 K": [1.2, 1.2, 1.2, 1.3], "900 K": [1.2, 1.2, 1.2, 1.2]}, "highest_power_factor_over_relaxation_time_1e10_W_per_m_K2_s": {"300 K": 4.4, "600 K": 12, "900 K": 20}, "doping_at_that_power_factor_per_cm3": {"300 K": 1e+20, "600 K": 3e+20, "900 K": 5e+20}, "seebeck_coefficient_at_that_power_factor_microvolt_per_K": {"300 K": -137, "600 K": -140, "900 K": -151}, "gap_of_these_bands_eV": 3.34}, "ground_state": {"method": "r²SCAN", "program": "our DFT code", "energy_above_hull_meV_per_atom": 0, "magnetic_order_without_4f_moments": "none"}, "notes_on_the_results": {"notes": ["The bands have a gap of 3.34 eV, against a gap of 3.34 eV without spin–orbit coupling. The 4f electrons of Tb are held in the core. That leaves out their moments, which would scatter the carriers, and their levels, which may lie in the gap and trap them.", "Within 0.3 eV of their bottom, the conduction bands have minima at Γ (one valley).", "The remaining notes are on the crystal's structure and ground state.", "An estimate puts this formula's other structure higher. It rests on a stored DFT result in our DFT code's r²SCAN+rVV10, shifted by a fit to the scale of our DFT code's r²SCAN. Only the shift depends on a structure that a learned potential relaxed."]}, "run_times": {"this_property": ["VASP, r²SCAN single point, 2 runs (12 atoms): 50 s (3×3×3 k-mesh, light settings) and 2.3 min (5×5×5 k-mesh) on 4 vCPUs (AMD EPYC).", "VASP, r²SCAN single point with band energies (12 atoms, 4×4×4 k-mesh, bands at 79 k-points): 7.6 min on 4 vCPUs (AMD EPYC).", "VASP, r²SCAN+SOC single point with band energies, 2 runs (12 atoms, 4×4×4 k-mesh): 15 min (bands at 36 k-points) and 26 min (bands at 104 k-points) on 16 vCPUs (AMD EPYC).", "BoltzTraP2, band interpolation and Boltzmann transport (12 atoms, 13 bands, 112 irreducible k-points): 7 s on 4 vCPUs (Intel Xeon).", "BoltzTraP2, band interpolation and search for valleys (12 atoms, 13 bands, 112 irreducible k-points): 3 s on 4 vCPUs (Intel Xeon).", "Together these used 12 vCPU-hours."]}}